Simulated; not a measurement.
{"formula": "CaMg2Pt2", "space_group": "I4/mmm", "property": "relaxed structure and formation energy", "method": {"name": "r²SCAN", "program": "our DFT code", "known_error": "On alloys and other crystals with few anions or none in our tests, it missed measured formation enthalpies by 0.05 eV per atom and volumes by 1.5% on average. Its competing phases and elements may have used any of our builds. Put on one zero, their energies agreed within 0.13 meV per atom in nine of ten, but about one magnetic run in fifty ended in another state."}, "notes": ["A learned potential took the relaxation's first steps, and DFT finished it. No distortion of lower symmetry was looked for, except any that an order of spins or orbitals brings, so the crystal may be unstable against one.", "The values with spin–orbit coupling rest on a further run, with no atom moved. All the others leave it out. In our tests on six compounds, our DFT code and VASP differed by 0.01 eV per atom on average in the coupling's effect on the formation energy.", "The hull is built from a list of measured and predicted phases of these elements, in the same method. Most of those were relaxed by a learned potential and then loosely by DFT, which in a few left the potential's cell as it was.", "In our tests the cohesive energies of 22 transition metals missed by 0.4 eV per atom on average, and a compound carries its elements' errors in proportion.", "The states at the Fermi level are averaged over about 0.1 eV.", "The formation energy is relative to fcc Ca, hcp Mg and fcc Pt.", "Our list of phases has no other structure of this formula, so none was compared."], "structure": {"cell": {"a": 4.155, "c": 11.854}, "sites": [["Ca", "2a", 0, 0, 0], ["Mg", "4d", 0, 0.5, 0.25], ["Pt", "4e", 0, 0, 0.3904]], "relaxed_in": "r²SCAN", "before_relaxation": {"source": "a calculated one from the Open Quantum Materials Database", "space_group": "I4/mmm", "cell": {"a": 4.167, "c": 11.927}, "sites": [["Ca", "2a", 0, 0, 0], ["Mg", "4d", 0, 0.5, 0.25], ["Pt", "4e", 0, 0, 0.3903]]}}, "values": {"formation_energy_eV_per_atom": -0.844, "energy_above_hull_meV_per_atom": 43, "cohesive_energy_eV_per_atom": 4.22, "band_gap_eV": 0.0, "states_at_fermi_level_per_eV_per_atom": 0.34, "unenhanced_sommerfeld_coefficient_mJ_per_K2_per_mol_of_atoms": 0.8, "density_g_per_cm3": 7.77, "volume_Å3_per_atom": 20.46, "magnetic_order": "none", "formation_energy_with_spin_orbit_eV_per_atom": -0.806, "band_gap_with_spin_orbit_eV": 0.0, "states_at_fermi_level_with_spin_orbit_per_eV_per_atom": 0.36, "dimensions_of_bonding": 3, "is_polar": false, "nearest_neighbours_Å": {"Pt–Pt": 2.6, "Mg–Pt": 2.66, "Ca–Pt": 3.21}, "neighbours": {"Ca": "8 Pt at 3.21 Å and 8 Mg at 3.62 Å", "Mg": "4 Pt at 2.66 Å, 4 Mg at 2.94 Å and 4 Ca at 3.62 Å", "Pt": "1 Pt at 2.60 Å, 4 Mg at 2.66 Å and 4 Ca at 3.21 Å"}, "lowest_mixture_of_other_formulas": [{"formula": "CaMgPt", "space_group": "Pnma", "share_of_atoms": 0.6, "formation_energy_eV_per_atom": -0.872, "structure_is_by_analogy": true}, {"formula": "MgPt", "space_group": "P4/mmm", "share_of_atoms": 0.4, "formation_energy_eV_per_atom": -0.912, "structure_is_by_analogy": true}], "energy_above_that_mixture_meV_per_atom": 43}, "notes_on_the_results": {"notes": ["No lower state came from starting with parallel spins."]}, "run_times": {"relaxation_and_ground_state": ["The learned potential PET-MAD, first guess at the structure, which DFT may not use (5 atoms): 13 s on 4 vCPUs (AMD EPYC).", "Our DFT code, r²SCAN single point, 5 runs (5 atoms): from 6 s (288 k-points, light settings) to 9 s (864 k-points) on 4 vCPUs (AMD EPYC), summing to 38 s.", "Our DFT code, r²SCAN relaxation, 2 runs (5 atoms): 12 s (400 k-points, 6 steps) and 14 s (864 k-points, 5 steps) on 4 vCPUs (AMD EPYC).", "Our DFT code, r²SCAN single point with band energies (5 atoms, 512 k-points, bands at 187 k-points): 14 s on 4 vCPUs (AMD EPYC).", "Our DFT code, r²SCAN single point with density of states (5 atoms, 243 k-points, 1,944-point k-mesh for the density of states): 10 s on 4 vCPUs (AMD EPYC).", "Our DFT code, r²SCAN+SOC single point with density of states (5 atoms, 243 k-points, 1,944-point k-mesh for the density of states): 11 s on 16 vCPUs (AMD EPYC).", "Together these used 9.7 vCPU-minutes."]}}